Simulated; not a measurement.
{"formula": "Sr5Ag2Zn", "space_group": "I4/mcm", "property": "magnetic ground state among collinear orders", "method": {"name": "r²SCAN", "program": "dft", "known_error": "On metals with no moment on V to Ni or in an f shell in our tests, it told rightly whether a magnet has a net moment or is an antiferromagnet in 4 of 7, gave moments to 7 of 18 that have no magnetic order, and made weak magnets' moments several times too large. Its competing phases and elements may have used any of our builds. Put on one zero, their energies agreed within 0.13 meV per atom in nine of ten, but about one magnetic run in fifty ended in another state."}, "notes": ["The moments are spins alone, and a site's is that within a sphere whose radius is about 0.4 of its atom's shortest bond."], "caution": "Some of these results are doubtful; see the notes after them.", "structure": {"cell": {"a": 8.498, "c": 15.936}, "sites": [["Sr", "4c", 0, 0, 0], ["Sr", "16l", 0.1706, 0.6706, 0.1437], ["Ag", "8h", 0.3807, 0.8807, 0], ["Zn", "4a", 0, 0, 0.25]], "relaxed_in": "r²SCAN", "starting_structure": "a calculated one from the Alexandria database"}, "values": {"magnetic_order": "ferrimagnetic", "kind_of_order_is_decided_in_this_method": false, "net_moment_μB_per_formula_unit": 0.04, "magnetisation_T": 0.002, "site_moments_μB": {"Zn": 0.2}, "spin_polarisation_at_fermi_level_percent": -5, "list_of_orders": [{"order": "parallel spins", "energy_meV_per_magnetic_atom": 0}, {"order": "no moments", "energy_meV_per_magnetic_atom": 7.7}]}, "ground_state": {"method": "r²SCAN", "program": "dft", "energy_above_hull_meV_per_atom": 3}, "notes_on_the_results": {"notes": ["By their coarse meshes of k-points, the list's energies can be several meV off.", "The polarisation is averaged over about 0.1 eV, and is negative since it favours the minority spin.", "The magnetic order is undecided, since a rougher run with opposed spins, which are slight within the atomic spheres, ended near or below parallel spins and wasn't followed up. The values are for the lowest of the other states. The sites' moments are largely cancelled by an opposed spin that is spread over the other atoms and between them. DFT often gives a metal weak moments that the real one lacks, so this one's may not be real.", "No state is clearly lower than this one, of those found from eight collinear starts. The list's distances and energies, per Zn, are from rougher runs with fewer k-points, on the structure relaxed from parallel spins. With the two compared states relaxed and with the full k-points, the best other state whose large spins aren't parallel lies 15.1 meV per Zn higher. One rougher run, whose opposed spins are slight within the atomic spheres, ended 1.2 meV per Zn below parallel spins, and isn't counted among the other states. So parallel spins may lead by less or not at all."]}}